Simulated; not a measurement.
{"material": "amorphous SiO₂/largely crystalline HfO₂ with an oxide layer of 75% V and 25% Ti", "family": "dipole layers between amorphous silica and largely crystalline hafnia", "design": {"dopant": "V", "codopant": "Ti", "share": 25}, "added_cations_1e14_per_cm2": {"Ti": 1.81, "V": 5.44}, "method": "Learned potentials made this structure. NEP89 quenched the two films, and PET-MAD relaxed them, and then, with every mass set to 25 u, melted the middle of the stack at 5000 K, held it at 3200 K for 4.5 ps, cooled it to 1400 K in 9 ps and then to 100 K, and relaxed it. r²SCAN at 500 eV (PAW, Γ point, dipole correction) then relaxed it for up to 12 steps, towards 0.12 eV/Å. Atoms tagged 0 stayed where the potentials put them, and those tagged 2 moved as one body. The undoped stacks' and crystalline oxides' values were calculated beforehand in the DFT code, with the same PAW files. A threshold shift is the vacuum step of a blank, which is the same stack with a layer of HfO₂, less this stack's.", "check_against_measurements": "This method missed its check: for six elements, differences between mean shifts were 0.32 V off, where 0.25 was allowed and predicting no change gives 0.44. That supports a large change's direction, and not its size. The other quantities are unchecked. Measured with Ti alone, in other stacks: about +0.25 V for 1 nm of its oxide (Maeng et al., Applied Physics Letters 96, 082905, 2010). No measured shift was compared for V.", "limits": "There is no silicon channel, gate metal or fixed charge, and the layer was put at the interface by hand. The potentials have no explicit long-range electrostatics. PET-MAD's energies favour large dipoles more than r²SCAN's do, so it probably exaggerates differences between layers. The slab's free faces can set its gap. The melt's height is fixed by an assumed volume for each oxide, which the added thickness mostly repeats.", "note": "This is one small glass. Its step scatters from glass to glass by 0.6 to 1.2 V, depending on the layer, so only the mean of many is a prediction. A state's shares are as the DFT code divides it among the atoms, and another division would give other shares.", "zero_of_the_shifts": "The blank only adds HfO₂ to HfO₂, which should shift nothing, yet its vacuum step lies 0.26 ± 0.05 V from that of the stack with no layer, for an unknown cause. So the zero of these shifts is unsure by about that much, and those from the blank were mostly more negative than the measured ones. This layer's mean shift is negative from the blank and positive from the stack with no layer, so the calculation doesn't show which way it moves a threshold.", "threshold_shift_of_all_cells_V": {"mean": -0.222, "standard_error": 0.061, "cells": 125, "mean_from_the_stack_with_no_layer": 0.061}, "r2SCAN": {"vacuum_step_hafnia_less_silica_eV": -2.275, "slab_gap_eV": 2.029, "highest_filled_state_shares": {"O": 0.93, "Si": 0.01, "Hf": 0.02, "Ti": 0.01, "V": 0.03}, "lowest_empty_state_shares": {"O": 0.23, "Si": 0.0, "Hf": 0.04, "Ti": 0.0, "V": 0.73}, "threshold_shift_V": 0.936, "largest_force_left_eV_per_angstrom": 1.047, "dopants": {"Ti": {"effective_coordination_number": 3.93, "oxygen_bond_angstrom": 1.824, "share_of_its_oxygens_on_Si": 0.62, "share_of_its_oxygens_on_Hf": 0.25}, "V": {"effective_coordination_number": 4.0, "oxygen_bond_angstrom": 1.743, "share_of_its_oxygens_on_Si": 0.23, "share_of_its_oxygens_on_Hf": 0.62}}, "Si_O_Si_bridges": 42, "oxygens_on_one_Si": 12, "O_O_bonds": 0}, "structure_from_the_learned_potentials": {"cell_angstrom": [10.5, 10.5, 30.0], "elements": "O Si O O O O Si O O O Si O O O Si O O Si O Si O Si O O O Si O Si Si O Si Si O O O O Si O O O O O Si O O O O O Si Si Si Si O O O O O O O O Si O O Si Si Si O O Si O Si O Hf O O O Hf Hf Hf O O O Hf Hf O O O Hf Hf O O Hf O O O O Hf O O Hf Hf Hf O O O O O O Hf O Hf O O O O O Hf O Hf Hf O Hf O Hf O O O O O O Hf O Hf O O O O O Hf Hf O O O O O Ti O V V V O O O O O O O O Ti O V O O O O V O O V O O", "tags": "101011110110010110111010100010111101110000100001001010100100000101101100222222211122122112121111122112221122211121212121212121212211221212111211111111111111111111111111111", "positions_angstrom": [[0.109, 8.665, 14.438], [9.276, 6.598, 8.902], [1.106, 10.11, 9.929], [2.996, 5.014, 5.185], [7.136, 2.159, 11.078], [4.632, 8.992, 12.362], [9.045, 4.337, 12.582], [3.85, 6.452, 11.869], [1.563, 6.036, 6.916], [8.584, 6.587, 10.38], [10.424, 0.233, 10.883], [9.256, 2.443, 7.47], [2.486, 1.594, 8.91], [4.389, 9.318, 21.117], [8.118, 1.306, 7.359], [8.833, 0.033, 10.55], [1.968, 4.918, 14.144], [5.619, 5.34, 8.456], [3.398, 0.502, 11.209], [2.607, 0.255, 9.815], [5.358, 1.143, 12.815], [3.418, 9.474, 7.439], [2.186, 10.249, 14.246], [8.483, 7.932, 8.384], [0.269, 10.086, 12.316], [4.455, 5.193, 5.888], [5.246, 6.572, 5.526], [1.819, 4.564, 6.253], [9.738, 9.78, 15.268], [4.248, 5.209, 7.546], [1.18, 9.296, 13.4], [0.393, 3.37, 10.443], [7.714, 3.585, 13.121], [9.509, 4.071, 10.999], [0.328, 7.123, 8.849], [6.438, 6.186, 11.932], [3.7, 7.735, 12.841], [1.538, 3.856, 11.552], [0.644, 3.569, 8.757], [4.739, 2.2, 7.602], [10.146, 8.079, 6.474], [4.772, 8.794, 6.863], [7.909, 6.831, 11.842], [6.522, 4.073, 7.937], [7.016, 1.912, 6.325], [3.622, 9.763, 9.042], [6.17, 6.789, 7.984], [6.093, 10.34, 10.688], [5.922, 2.996, 6.846], [5.887, 7.631, 6.611], [7.377, 0.765, 10.287], [8.675, 8.676, 6.958], [5.723, 9.878, 14.676], [8.685, 10.321, 7.007], [0.209, 1.806, 10.768], [0.257, 4.085, 6.15], [2.465, 3.141, 6.774], [8.854, 5.939, 12.804], [2.119, 8.528, 7.292], [7.323, 1.287, 8.773], [10.026, 3.853, 7.603], [3.101, 0.407, 6.706], [5.366, 3.873, 5.586], [5.071, 5.465, 11.52], [0.922, 7.451, 7.355], [4.854, 10.498, 11.764], [4.963, 3.984, 12.148], [9.201, 5.213, 8.003], [1.334, 3.77, 13.2], [5.162, 5.24, 9.946], [3.167, 1.871, 7.454], [7.318, 8.254, 6.12], [9.844, 2.391, 23.285], [8.489, 9.395, 24.746], [3.239, 5.891, 24.756], [8.489, 5.89, 24.747], [9.857, 5.89, 23.278], [7.188, 4.138, 24.385], [9.857, 9.392, 23.277], [9.873, 5.738, 21.06], [1.767, 2.353, 13.875], [6.345, 7.624, 19.44], [1.942, 7.64, 24.386], [7.194, 7.641, 24.377], [1.189, 8.667, 17.913], [8.431, 0.655, 22.795], [6.039, 2.393, 24.814], [0.63, 2.371, 18.385], [8.043, 7.743, 20.662], [3.181, 4.133, 22.804], [1.993, 5.886, 20.676], [1.934, 0.643, 24.393], [7.895, 6.229, 17.603], [7.359, 3.746, 18.52], [5.788, 5.017, 14.724], [6.996, 2.59, 20.768], [0.226, 9.739, 19.464], [0.787, 2.391, 24.815], [5.71, 4.139, 23.001], [6.321, 5.765, 18.641], [3.474, 4.208, 20.623], [4.605, 5.891, 23.283], [0.461, 4.138, 23.002], [6.049, 5.896, 24.805], [3.444, 1.423, 15.654], [9.554, 2.364, 21.255], [3.193, 7.643, 22.801], [5.709, 0.645, 23.001], [4.592, 2.392, 23.292], [1.443, 1.028, 19.727], [3.119, 0.497, 20.608], [4.44, 5.952, 21.146], [6.05, 9.39, 24.807], [1.045, 3.791, 16.872], [5.72, 7.643, 22.989], [7.013, 7.522, 14.996], [7.188, 0.644, 24.384], [6.72, 0.882, 19.21], [4.604, 9.393, 23.285], [4.896, 0.181, 16.404], [3.23, 2.394, 24.774], [3.126, 7.599, 20.743], [8.432, 4.132, 22.796], [8.381, 3.986, 20.651], [0.798, 5.895, 24.809], [9.305, 9.095, 16.645], [3.238, 9.394, 24.757], [1.844, 9.165, 20.615], [0.461, 0.645, 23.002], [3.18, 0.655, 22.806], [5.693, 9.564, 19.314], [5.209, 6.272, 16.972], [1.936, 4.138, 24.392], [8.481, 2.393, 24.764], [9.648, 9.607, 21.17], [0.471, 7.642, 22.992], [9.871, 3.921, 19.209], [8.444, 7.643, 22.792], [8.242, 0.839, 20.659], [9.512, 7.236, 17.308], [7.144, 9.539, 20.823], [0.797, 9.388, 24.808], [3.999, 2.318, 21.116], [9.556, 0.867, 19.007], [4.274, 7.287, 14.311], [6.234, 2.741, 12.496], [2.461, 6.588, 16.591], [6.144, 2.589, 18.8], [0.535, 5.201, 19.802], [1.808, 1.216, 15.207], [8.289, 9.971, 14.474], [4.965, 4.022, 19.197], [7.623, 8.335, 12.448], [9.334, 8.116, 19.208], [3.712, 7.825, 18.818], [1.811, 3.734, 19.546], [10.3, 6.154, 15.85], [0.464, 6.192, 18.507], [1.306, 5.233, 15.874], [3.473, 9.203, 16.451], [5.504, 6.455, 15.298], [7.374, 5.734, 20.491], [10.45, 0.689, 15.138], [5.643, 2.015, 17.284], [6.064, 9.499, 17.398], [2.706, 8.061, 17.4], [4.094, 0.282, 18.897], [10.242, 3.816, 13.502], [7.015, 8.942, 14.062], [2.138, 8.145, 12.786], [1.388, 1.221, 16.997]]}, "structure_after_r2SCAN": {"cell_angstrom": [10.5, 10.5, 30.0], "elements": "O Si O O O O Si O O O Si O O O Si O O Si O Si O Si O O O Si O Si Si O Si Si O O O O Si O O O O O Si O O O O O Si Si Si Si O O O O O O O O Si O O Si Si Si O O Si O Si O Hf O O O Hf Hf Hf O O O Hf Hf O O O Hf Hf O O Hf O O O O Hf O O Hf Hf Hf O O O O O O Hf O Hf O O O O O Hf O Hf Hf O Hf O Hf O O O O O O Hf O Hf O O O O O Hf Hf O O O O O Ti O V V V O O O O O O O O Ti O V O O O O V O O V O O", "tags": "101011110110010110111010100010111101110000100001001010100100000101101100222222211122122112121111122112221122211121212121212121212211221212111211111111111111111111111111111", "positions_angstrom": [[0.428, 8.709, 14.584], [9.276, 6.598, 8.902], [1.216, 10.11, 10.013], [2.996, 5.014, 5.185], [7.399, 2.139, 11.106], [4.688, 9.005, 12.27], [9.335, 4.355, 12.633], [4.033, 6.392, 11.877], [1.563, 6.036, 6.916], [8.694, 6.61, 10.419], [10.519, 0.212, 10.94], [9.256, 2.443, 7.47], [2.486, 1.594, 8.91], [5.253, 9.051, 20.862], [8.118, 1.306, 7.359], [8.951, -0.024, 10.536], [2.594, 4.686, 13.904], [5.619, 5.34, 8.456], [3.564, 0.578, 11.19], [2.695, 0.288, 9.85], [5.58, 1.129, 12.79], [3.418, 9.474, 7.439], [2.53, 10.176, 14.126], [8.483, 7.932, 8.384], [0.422, 10.064, 12.387], [4.455, 5.193, 5.888], [5.246, 6.572, 5.526], [1.819, 4.564, 6.253], [10.192, 9.847, 15.547], [4.248, 5.209, 7.546], [1.399, 9.227, 13.392], [0.508, 3.339, 10.409], [8.079, 3.496, 13.189], [9.718, 4.134, 11.032], [0.328, 7.123, 8.849], [6.619, 6.282, 11.967], [3.92, 7.696, 12.825], [1.792, 3.742, 11.384], [0.644, 3.569, 8.757], [4.739, 2.2, 7.602], [10.146, 8.079, 6.474], [4.772, 8.794, 6.863], [8.111, 6.873, 11.914], [6.522, 4.073, 7.937], [7.016, 1.912, 6.325], [3.622, 9.763, 9.042], [6.17, 6.789, 7.984], [6.225, 10.326, 10.663], [5.922, 2.996, 6.846], [5.887, 7.631, 6.611], [7.508, 0.745, 10.283], [8.675, 8.676, 6.958], [6.135, 9.753, 14.519], [8.685, 10.321, 7.007], [0.217, 1.801, 10.827], [0.257, 4.085, 6.15], [2.465, 3.141, 6.774], [9.044, 5.939, 12.858], [2.119, 8.528, 7.292], [7.323, 1.287, 8.773], [10.026, 3.853, 7.603], [3.101, 0.407, 6.706], [5.366, 3.873, 5.586], [5.306, 5.463, 11.551], [0.922, 7.451, 7.355], [5.005, 10.506, 11.754], [5.304, 3.966, 12.155], [9.201, 5.213, 8.003], [1.694, 3.651, 13.022], [5.304, 5.254, 9.977], [3.167, 1.871, 7.454], [7.318, 8.254, 6.12], [10.742, 2.108, 23.041], [9.387, 9.112, 24.502], [4.136, 5.608, 24.511], [9.387, 5.608, 24.503], [10.755, 5.607, 23.034], [8.085, 3.856, 24.14], [10.754, 9.11, 23.033], [10.788, 5.365, 20.812], [2.037, 2.189, 13.666], [7.263, 7.403, 19.102], [2.84, 7.358, 24.141], [8.092, 7.359, 24.133], [1.91, 8.213, 17.662], [9.328, 0.372, 22.551], [6.937, 2.11, 24.569], [1.509, 1.974, 18.09], [8.886, 7.467, 20.433], [4.078, 3.851, 22.56], [2.865, 5.584, 20.368], [2.832, 0.36, 24.148], [8.796, 5.932, 17.352], [8.187, 3.481, 18.265], [6.111, 4.986, 14.545], [7.839, 2.348, 20.534], [1.055, 9.405, 19.217], [1.684, 2.108, 24.571], [6.607, 3.856, 22.756], [7.212, 5.531, 18.361], [4.319, 3.941, 20.394], [5.502, 5.609, 23.039], [1.359, 3.856, 22.758], [6.947, 5.614, 24.561], [4.176, 1.391, 15.065], [10.409, 2.091, 21.013], [4.091, 7.361, 22.557], [6.606, 0.362, 22.757], [5.49, 2.11, 23.048], [2.241, 0.728, 19.588], [3.898, 0.201, 20.448], [5.294, 5.691, 20.939], [6.948, 9.107, 24.563], [1.796, 3.26, 16.444], [6.617, 7.36, 22.745], [7.411, 7.42, 14.996], [8.085, 0.361, 24.14], [7.556, 0.629, 18.984], [5.502, 9.11, 23.041], [5.071, 0.17, 16.632], [4.128, 2.111, 24.529], [3.974, 7.297, 20.512], [9.329, 3.85, 22.552], [9.268, 3.732, 20.405], [1.695, 5.612, 24.565], [9.916, 8.961, 16.88], [4.136, 9.112, 24.513], [2.674, 8.859, 20.383], [1.358, 0.363, 22.758], [4.077, 0.372, 22.562], [6.548, 9.313, 19.048], [5.934, 6.109, 16.903], [2.834, 3.856, 24.147], [9.379, 2.11, 24.52], [10.502, 9.356, 20.919], [1.369, 7.359, 22.748], [10.732, 3.584, 18.94], [9.342, 7.361, 22.547], [9.118, 0.558, 20.399], [10.368, 7.012, 17.077], [8.009, 9.273, 20.568], [1.694, 9.106, 24.564], [4.855, 2.026, 20.85], [10.423, 0.57, 18.744], [4.651, 7.27, 14.237], [6.535, 2.7, 12.559], [3.377, 6.103, 16.369], [6.968, 2.396, 18.702], [1.41, 4.833, 19.5], [2.481, 1.16, 15.05], [8.736, 10.102, 14.822], [5.852, 3.859, 19.07], [7.978, 8.384, 12.566], [10.285, 7.674, 19.09], [4.486, 7.567, 18.584], [2.677, 3.412, 19.245], [11.158, 5.937, 15.608], [1.33, 5.778, 18.172], [2.08, 4.897, 15.656], [4.058, 8.848, 16.237], [5.898, 6.408, 15.193], [8.237, 5.476, 20.258], [11.099, 0.688, 15.697], [6.152, 1.887, 17.3], [6.593, 9.526, 17.072], [3.45, 7.624, 17.174], [4.823, -0.014, 18.682], [10.654, 3.924, 13.459], [7.527, 8.973, 14.237], [2.315, 8.017, 12.846], [2.796, 0.833, 17.008]]}, "run_times": ["melt and quench of 2 cells with the learned potential PET-MAD, 64 runs (171 atoms): 2,806 to 5,474 s each on 4 vCPUs (AMD EPYC, Intel Xeon).", "r²SCAN relaxation, 127 runs (171 atoms): 115 to 875 s each on 16 vCPUs (AMD EPYC, Intel Xeon).", "HSE06 single point, 4 runs (171 atoms): 516 to 1,240 s each on 16 vCPUs (AMD EPYC, Intel Xeon)."]}